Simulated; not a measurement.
{"formula": "ZrNi5", "space_group": "F-43m", "property": "the elastic constants, and the bulk, shear and Young's moduli, in HSE06", "method": {"name": "small strains in HSE06, starting from the crystal as relaxed in HSE06", "program": "dft", "run_in": "HSE06", "in_general": "The crystal is relaxed in HSE06, with D3 dispersion if its ground state is in HSE06+D3 or has layers, chains or molecules, and strained slightly along each independent direction, in its magnetic order. Each cell's atoms are relaxed on a coarse k-mesh, and r²SCAN's change of stress on a fine one corrects for that, except in magnetic, correlated or nearly gapless insulators. The moduli are Hill's means at 0 K. The DFT code relaxes the crystal and each strained cell's atoms, and gives the stresses. Our own scripts combine them and fit the constants.", "caveats": ["Those differ slightly, which adds to the error of any difference between the runs, and can by itself fail a check."]}, "caution": "Some of these results are doubtful; see the notes after them.", "values": {"bulk_modulus_in_HSE06_in_GPa": null, "shear_modulus_in_HSE06_in_GPa": null, "Young's_modulus_in_HSE06_in_GPa": null}, "structure": {"cell": {"a": 6.686}, "sites": [["Zr", "4a", 0, 0, 0], ["Ni", "4c", 0.25, 0.25, 0.25], ["Ni", "16e", 0.6227, 0.6227, 0.6227]], "relaxed_in": "HSE06", "starting_structure": "a calculated one from the Materials Project"}, "notes_on_the_results": {"notes": ["There are no reliable elastic constants in HSE06. A strained cell lies 19.2 meV per atom lower than it would if its stress were linear in the strain, so the stresses give no reliable elastic constants. That can happen where a strain lets an open shell's orbitals or spins settle into another state, or where the crystal is near an instability.", "A linear fit to the stresses all the same gives, in GPa, C₁₁ = 273, C₁₂ = 130, C₄₄ = 101 (atoms relaxed under strains of about 2%). Hill's mean of those gives a bulk modulus of 178 GPa and a shear modulus of 88.0 GPa. These numbers may be far off, and don't count as results."]}, "run_times": {"this_calculation": ["r²SCAN relaxation in a fixed cell for the elastic constants, 6 runs (6 atoms, 14×14×14 k-mesh, spin-polarised): from 73 s (3 steps) to 7.9 min (4 steps) on 16 vCPUs, summing to 26 min.", "HSE06 relaxation in a fixed cell for the elastic constants, 3 runs (6 atoms, 5×5×5 k-mesh, spin-polarised): from 4.9 min (5 steps) to 6.2 min (6 steps) on 16 vCPUs, summing to 17 min.", "r²SCAN single point for the elastic constants, 10 runs (6 atoms, spin-polarised): from 7 s (5×5×5 k-mesh) to 18 s (6×6×6 k-mesh) on 4 vCPUs (Intel Xeon), summing to 2.2 min.", "r²SCAN single point for the elastic constants, 2 runs (6 atoms, 14×14×14 k-mesh, spin-polarised): 65 to 68 s each on 4 vCPUs (Intel Xeon).", "r²SCAN single point for the elastic constants, 4 runs (6 atoms, 14×14×14 k-mesh, spin-polarised): 2.0 to 2.8 min each on 16 vCPUs (Intel Xeon), summing to 10 min.", "HSE06 single point for the elastic constants, 2 runs (6 atoms, 6×6×6 k-mesh, spin-polarised): 4.9 to 8.2 min each on 16 vCPUs.", "Together these used 18 vCPU-hours."]}}